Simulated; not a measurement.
{"formula": "Cs3Ru2As3", "space_group": "P2_1/m", "property": "electric field gradients and quadrupole couplings", "method": {"name": "r²SCAN+rVV10", "program": "dft", "known_error": "In our tests on 74 crystals, 83 quadrupole couplings of various elements lay typically 10% from the measured ones, and within 25% four times in five, though small ones can be far off."}, "notes": ["The gradients are for atoms at rest. Vzz is the tensor's principal value of largest size. A coupling is the size of eQVzz/h, for the isotope's tabulated quadrupole moment Q (Stone, IAEA, INDC(NDS)-0833, 2021). A site's number counts its element's sites in the structure's order."], "caution": "Some of these results are doubtful; see the notes after them.", "structure": {"cell": {"a": 7.984, "b": 5.844, "c": 10.531, "beta": 109.13}, "sites": [["Cs", "2e", 0.0297, 0.25, 0.3988], ["Cs", "2e", 0.6551, 0.25, 0.056], ["Cs", "2e", 0.9669, 0.25, 0.8527], ["Ru", "4f", 0.4919, -0.0002, 0.3609], ["As", "2e", 0.3104, 0.25, 0.1949], ["As", "2e", 0.3385, 0.25, 0.7239], ["As", "2e", 0.6733, 0.25, 0.5369]], "relaxed_in": "r²SCAN+rVV10", "starting_structure": "a guess, made by putting other elements into another crystal's structure, and relaxing or resizing it with learned potentials"}, "values": {"sites": {"Cs1": {"Vzz_1e21_V_per_m2": -13.1, "asymmetry": 0.03, "isotope": "133Cs", "quadrupole_coupling_size_MHz": 1.08, "highest_NQR_line_MHz": 0.232}, "Cs2": {"Vzz_1e21_V_per_m2": -11.1, "asymmetry": 0.72, "isotope": "133Cs", "quadrupole_coupling_size_MHz": 0.923, "highest_NQR_line_MHz": 0.187}, "Cs3": {"Vzz_1e21_V_per_m2": -13.0, "asymmetry": 0.29, "isotope": "133Cs", "quadrupole_coupling_size_MHz": 1.07, "highest_NQR_line_MHz": 0.228}, "Ru": {"Vzz_1e21_V_per_m2": -8.98, "asymmetry": 0.5, "isotope": "101Ru", "quadrupole_coupling_size_MHz": 99.9, "highest_NQR_line_MHz": 28.7}, "As1": {"Vzz_1e21_V_per_m2": -6.42, "asymmetry": 0.9, "Vzz_axis": "at 38° to its shortest bond (to Ru)", "isotope": "75As", "quadrupole_coupling_size_MHz": 48.3, "highest_NQR_line_MHz": 27.2}, "As2": {"Vzz_1e21_V_per_m2": 7.68, "asymmetry": 0.88, "Vzz_axis": "at 90° to its shortest bond (to Ru)", "isotope": "75As", "quadrupole_coupling_size_MHz": 57.8, "highest_NQR_line_MHz": 32.4}, "As3": {"Vzz_1e21_V_per_m2": -5.13, "asymmetry": 0.21, "Vzz_axis": "at 54° to its shortest bond (to Ru)", "isotope": "75As", "quadrupole_coupling_size_MHz": 38.6, "highest_NQR_line_MHz": 19.4}}}, "ground_state": {"method": "r²SCAN+rVV10", "program": "dft", "energy_above_hull_meV_per_atom": 0, "magnetic_order": "none"}, "notes_on_the_results": {"notes": ["By Löwdin's projections, As1's p orbital along the axis of Vzz holds 1.22 electrons, and the two across it 1.18 each on average; As2's p orbital along the axis of Vzz holds 1.16 electrons, and the two across it 1.20 each on average; As3's p orbital along the axis of Vzz holds 1.19 electrons, and the two across it 1.13 each on average. These counts move charge from anions to cations, so they compare only between sites with like neighbours, and to about 0.03 electron. In our tests an imbalance of under 0.2 electron followed the gradient poorly.", "At Cs1, Cs2, Cs3 and Ru, a coarser mesh of k-points may change the gradient by up to a quarter, or by 0.04 × 10²¹ V/m² where it is small.", "Where the asymmetry is near 1, Vzz's sign and axis say little."]}, "run_times": {"this_property": ["r²SCAN+rVV10 single point with electric field gradients, 2 runs (16 atoms): 50 s (420 k-points) and 73 s (210 k-points) on 16 vCPUs (Intel Xeon).", "r²SCAN+rVV10 single point (16 atoms, 210 k-points): 2.7 min on 16 vCPUs (Intel Xeon).", "Together these used 75 vCPU-minutes."]}}